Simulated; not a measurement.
{"formula": "Sr3P2O2S6", "space_group": "P-3m1", "property": "electronic permittivity and Born charges", "method": {"name": "HSE06 perturbation theory, with the ions held, on the structure from r²SCAN", "program": "dft", "known_error": "In our tests of HSE06 on 19 crystals without moments, the electronic permittivity was typically 2% from the measured one, and at worst 35% too low."}, "notes": ["The indices and the reflectance, at normal incidence, hold well below the gap and above the vibrations, and the polarisability is by Clausius and Mossotti's relation. A single permittivity is a mean over directions, and the single index and the reflectance follow from the mean electronic permittivity. The principal indices are listed lowest first, and the birefringence is their spread.", "Tensors have x along a and y in the plane of a and b, and a Born tensor is that of the atom at its site's listed position, with a row for each direction of the field. An element's sites are numbered in the structure's order.", "The remaining notes are on the crystal's structure and ground state.", "The gap in r²SCAN is typically 20 to 30% too narrow, by our tests."], "caution": "Some of these results are doubtful; see the notes after them.", "structure": {"cell": {"a": 6.761, "c": 7.428}, "sites": [["Sr", "1a", 0, 0, 0], ["Sr", "2d", "1/3", "2/3", 0.3471], ["P", "2d", "1/3", "2/3", 0.8215], ["O", "2d", "1/3", "2/3", 0.0251], ["S", "6i", 0.1741, 0.8259, 0.7077]], "relaxed_in": "r²SCAN", "starting_structure": "a calculated one, made by putting other elements into a structure from the Materials Project or the Crystallography Open Database and relaxing it with the learned potential PET-OMat"}, "values": {"electronic_permittivity": 3.92, "refractive_index": 1.98, "principal_refractive_indices": [1.888, 2.024, 2.024], "birefringence": 0.135, "reflectance_below_the_gap": 0.108, "electronic_polarisability_Å3_per_formula_unit": 34.6, "electronic_permittivity_tensor": [[4.1, 0, 0], [0, 4.1, 0], [0, 0, 3.57]], "born_charges_e": [{"site": "Sr1", "mean": 2.6, "tensor": [[2.52, 0, 0], [0, 2.52, 0], [0, 0, 2.76]]}, {"site": "Sr2", "mean": 2.71, "tensor": [[2.52, 0, 0], [0, 2.52, 0], [0, 0, 3.08]]}, {"site": "P", "mean": 2.88, "tensor": [[2.99, 0, 0], [0, 2.99, 0], [0, 0, 2.66]]}, {"site": "O", "mean": -1.98, "tensor": [[-1.22, 0, 0], [0, -1.22, 0], [0, 0, -3.52]]}, {"site": "S", "mean": -1.63, "tensor": [[-2.12, 0.46, -0.05], [0.46, -1.59, 0.03], [0, 0, -1.2]]}]}, "ground_state": {"method": "r²SCAN", "program": "dft", "energy_above_hull_meV_per_atom": 53, "magnetic_order": "none"}, "notes_on_the_results": {"notes": ["The structure's stability wasn't tested in HSE06. In r²SCAN a vibration at Γ is imaginary, at 81i cm⁻¹."]}, "run_times": {"this_property": ["HSE06 single point (13 atoms, 18 k-points): 9 s on 16 vCPUs (AMD EPYC).", "HSE06 DFPT permittivity and Born charges with their ground state (13 atoms, 18 k-points, further k-points of its own for the field's response): 3.3 min on 16 vCPUs (Intel Xeon).", "Together these used 55 vCPU-minutes."]}}